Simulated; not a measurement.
{"formula": "RbCuFe2Cl8", "space_group": "C2/m", "property": "relaxed structure and formation energy", "method": {"name": "r²SCAN+U+rVV10 (U = 2.5 eV on Fe)", "program": "dft", "known_error": "On oxides and halides with a U in our tests, it missed measured formation enthalpies by 0.03 eV per atom and volumes by 2% on average. Its competing phases and elements may have used any of our builds. Put on one zero, their energies agreed within 0.13 meV per atom in nine of ten, but about one magnetic run in fifty ended in another state."}, "notes": ["A learned potential took the relaxation's first steps, and DFT finished it. No distortion of lower symmetry was looked for, except any that an order of spins or orbitals brings, so the crystal may be unstable against one.", "The hull is built from a list of measured and predicted phases of these elements, in the same method. Most of those were relaxed by a learned potential and then loosely by DFT, which in a few left the potential's cell as it was.", "The energies of the metals with a U, and of O₂, F₂ and Cl₂, each have a shift that is fitted to measured formation enthalpies.", "A label such as Cl1 counts that element's sites, in the structure's order.", "The formation energy is relative to bcc Rb, fcc Cu, Fe's fitted energy and Cl₂'s fitted energy.", "Our list of phases has no other structure of this formula, so none was compared.", "r²SCAN binds monovalent Cu in halides too weakly against divalent Cu and the metal, by 0.3 to 0.5 eV for each Cu atom in our tests against measurement. So it makes the real CuCl, CuBr and CuI unstable, and halides with less Cu too stable.", "Its gap is called direct or indirect in the zone of the magnetic cell, which is twice as large as the crystal's primitive cell and folds its bands.", "In our tests on five chlorides and bromides, the gap in r²SCAN with a U was up to 1.5 eV too narrow.", "r²SCAN+U+rVV10 can choose the wrong magnetic order, or give one to a crystal that really has none."], "values": {"formation_energy_eV_per_atom": -1.176, "energy_above_hull_meV_per_atom": 62, "band_gap_eV": 0.85, "gap_is_direct": false, "least_direct_gap_eV": 0.88, "density_g_per_cm3": 2.85, "volume_Å3_per_atom": 26.4, "magnetic_order": "antiferromagnetic", "kind_of_order_is_decided_in_this_method": true, "net_moment_μB_per_formula_unit": 0.0, "dimensions_of_bonding": 3, "is_polar": false, "nearest_neighbours_Å": {"Fe–Cl": 2.21, "Cu–Cl": 2.37, "Rb–Cl": 3.29}, "neighbours": {"Rb": "10 Cl (4 at 3.29, 2 at 3.38 and 4 at 3.98 Å)", "Cu": "6 Cl (2 at 2.37 and 4 at 2.53 Å) [CuCl₆ octahedron]", "Fe": "4 Cl (1 at 2.21, 1 at 2.22 and 2 at 2.23 Å) [FeCl₄ tetrahedron, angles 106 to 117°]", "Cl1": "1 Fe at 2.22 Å and 1 Cu at 2.37 Å (Fe–Cl–Cu 124°)", "Cl2": "1 Fe at 2.21 Å and 3 Rb (1 at 3.38 and 2 at 3.98 Å)", "Cl3": "1 Fe at 2.23 Å, 1 Cu at 2.53 Å (Fe–Cl–Cu 126°) and 1 Rb at 3.29 Å"}, "lowest_mixture_of_other_formulas": [{"formula": "Rb3Fe2Cl9", "space_group": "P-3m1", "share_of_atoms": 0.389, "formation_energy_eV_per_atom": -1.632, "structure_is_from": "our own calculations"}, {"formula": "CuCl2", "space_group": "C2/m", "share_of_atoms": 0.25, "formation_energy_eV_per_atom": -0.73, "structure_is_from": "the Materials Project"}, {"formula": "FeCl2", "space_group": "C2/m", "share_of_atoms": 0.25, "formation_energy_eV_per_atom": -1.217, "structure_is_from": "the Materials Project"}, {"formula": "FeCl3", "space_group": "R-3", "share_of_atoms": 0.111, "formation_energy_eV_per_atom": -1.054, "structure_is_from": "the Materials Project"}], "energy_above_that_mixture_meV_per_atom": 62}, "structure": {"cell": {"a": 9.957, "b": 7.09, "c": 9.118, "beta": 100.15}, "sites": [["Rb", "2a", 0, 0, 0], ["Cu", "2c", 0, 0, 0.5], ["Fe", "4i", 0.3951, 0, 0.7091], ["Cl", "4i", 0.2383, 0, 0.5035], ["Cl", "4i", 0.3195, 0, 0.9229], ["Cl", "8j", 0.0288, 0.2487, 0.7021]], "relaxed_in": "r²SCAN+U+rVV10 (U = 2.5 eV on Fe)", "before_relaxation": {"source": "a calculated one from the Alexandria database", "space_group": "C2/m", "cell": {"a": 10.305, "b": 7.219, "c": 9.563, "beta": 98.39}, "sites": [["Rb", "2a", 0, 0, 0], ["Cu", "2c", 0, 0, 0.5], ["Fe", "4i", 0.3845, 0, 0.7094], ["Cl", "4i", 0.2301, 0, 0.5201], ["Cl", "4i", 0.312, 0, 0.9155], ["Cl", "8j", 0.0102, 0.2502, 0.6986]]}}, "notes_on_the_results": {"notes": ["Through its 6 Cl, Cu shares corners with 6 Fe. Through its 4 Cl, Fe shares corners with 3 Cu. That count leaves out Rb.", "Occupations of the d shells' natural orbitals, out of 1 for each spin, with U = 2.5 eV on Fe: Fe, majority 1.00 × 4, 0.99 and minority 0.28, 0.26, 0.22, 0.14, 0.12."]}, "run_times": {"relaxation_and_ground_state": ["The learned potential PET-OMat, first guess at the structure, which DFT may not use (12 atoms): 9 s on 4 vCPUs (Intel Xeon).", "r²SCAN+U+rVV10 single point, 3 runs (12 atoms): from 13 s to 19 s (both of those: 30 k-points, spin-polarised) on 4 vCPUs, summing to 48 s.", "r²SCAN+U+rVV10 single point, 16 runs (spin-polarised): from 10 s (24 atoms, 32 k-points, light settings) to 40 s (24 atoms, 60 k-points) on 16 vCPUs (Intel Xeon), summing to 4.0 min.", "r²SCAN+U+rVV10 relaxation, 2 runs (12 atoms, spin-polarised): 13 s (72 k-points, 2 steps) and 27 s (63 k-points, 7 steps) on 16 vCPUs (Intel Xeon).", "r²SCAN+U+rVV10 single point with band energies, 2 runs (24 atoms, 60 k-points, spin-polarised): 38 s (bands at 27 k-points) and 87 s (bands at 92 k-points) on 16 vCPUs (Intel Xeon).", "Together these used 1.9 vCPU-hours."]}}